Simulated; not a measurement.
{"defect": "interstitial H", "place": "1.0 Å into the InAs from interface 2, the lower cation-terminated (001) face of InAs under Al₂O₃", "stack": "Al₂O₃ on In-terminated InAs(001)", "series": ["interstitial H in a stack of Al₂O₃ on In-terminated InAs(001), by its depth at interface 2, the lower cation-terminated (001) face of InAs under Al₂O₃"], "model": "The clean cell has 256 atoms and is 12.2 × 12.2 Å in the plane. It repeats 16 Å of InAs and 13 Å of amorphous Al₂O₃, with no vacuum. The cell is a periodic stack of 16 Å of InAs(001), at its own r²SCAN lattice in the plane, and 13 Å of amorphous Al₂O₃, of about 3.2 g/cm³. The channel's two faces have 34 In–O and 2 In–H bonds. The film has just enough oxygen to close every shell. The learned potentials NEP89 and PET-MAD melted the film and cooled it over about 140 ps, with restraints that kept the faces' chosen bonds, the layers and a small dipole, and kept it from crystallising. It was chosen from several such quenches for a clean gap and a weak field in the channel, in r²SCAN. r²SCAN made and undid 24 defects in it, to let it settle, and relaxed its atoms and its period. A real interface has many local structures, and this is only one model.", "method": "Plane-wave PAW DFT in our DFT code, with waves that fade out about a cutoff of 510 eV and end at 561, the one k-point (¼, ¼, ¼) and 0.01 eV of Gaussian smearing. The meta-GGA r²SCAN and the screened hybrid HSE06 each relaxed all the atoms, at a fixed lattice. The learned potential PET-MAD, which knows no charge, relaxed 74 starts near this site and proposed 32 forms. Rough neutral single points, and then the relaxed states' orbitals, suggested which charges could be stable with the Fermi level between about -1.6 and 2.5 eV on HSE06's scale below. No charge past ±4 was tried, nor past ±2 in a cell that differs from the clean one only by an O atom or an added H. r²SCAN relaxed the likeliest forms, and some that were built by rule, with the charge +1, 0 or −1. In each charge that it held, it also relaxed any new form among the lowest two that another learned potential found from those forms and 32 or more distortions. That search had two rounds, whose starts and forms are counted together, repeats included. The second had more and other distortions, and handed up to twice as many forms to r²SCAN. HSE06 relaxed the lowest of them and further starts, with the charge +1 or −1. Each charge's lowest state was then solved again, in every functional, with a free spin and a search for lower electronic states. A charge counts only if it stays at the defect. Its periodic images are removed by this study's own solution of Komsa and Pasquarello's model, with a Gaussian charge and a fitted dipole between layers of calculated permittivity, lined up at the far atoms. As a check, HSE06 relaxed each state again in a cell of twice the area, without that search. A layer's band edges are calculated apart, in the same functional on a k-mesh, and lined up by the potential at its inner atoms. They are the bulk material's, and lack a thin layer's confinement, though a monolayer's are those of the lone sheet. A crystal's have r²SCAN's shift from spin–orbit coupling, which nothing else has, and a glass's lie in the tails of its bands. No energy has vibrations or temperature.", "known_errors": "Against 10 measured levels of dangling bonds at Si and SiC under SiO₂, HSE06 was 0.58 eV off on average (28% of the gap). That failed our check, as it did no better between like cases than predicting no change. On Si its +1/0 levels were on average 0.31 eV too low (28%), and its 0/−1 levels 0.13 eV too high (12%). On SiC those of a C adatom over a second-layer C, which may not be the measured centre, were 2.01 eV too high (62%). Against 46 measured levels of main-group defects in bulk crystals, placed in the middle of such stacks' channels, HSE06 gave a value for 43, and was 0.13 eV off on average (7% of the gap). That missed our marks, but beat predicting no change between like cases. Against 24 measured levels of transition metals placed likewise, HSE06 was 0.18 eV off on average (13% of the gap). That passed our check. Against 9 measured levels in insulators, which are less surely assigned, HSE06 gave a value for 7, and was 0.54 eV off on average (8% of the insulator's calculated gap), mostly too low. That missed our marks, but beat predicting no change between like cases. Against 36 measured valence offsets at insulators, HSE06 was 0.73 eV off on average (36% of their size), mostly too low. That missed our marks, but beat predicting no change between like cases. HSE06's isotropic hyperfine couplings were a median of 22% from 9 measured ones. That missed our marks, but beat predicting no change between like cases. This stack's HSE06 barrier for holes from InAs into amorphous Al₂O₃, as a mean over its interfaces, is 0.59 eV (22%) under the median of 2 laboratories' measurements. This stack's HSE06 barrier for electrons from the valence edge of InAs into amorphous Al₂O₃, as a mean over its interfaces, is 0.10 eV (3%) under the median of 2 laboratories' measurements. A 4×4 k-mesh moved r²SCAN's formation energies of seven defects by up to 0.03 eV (about 1%) in a stack on Si that is 12 Å wide, and a Si vacancy's by 0.18 eV (about 5%) in one of 11 Å. The search for forms had one round unless the method says two, and it can miss a lower one, above all in a glass. After one round, a harder search put some charge over 0.1 eV lower in r²SCAN in 18 of 70 random defects, by 0.55 eV on average (19% of those formation energies) and up to 1.3. After two, a third round did so in 8 of 50 others, by 0.47 eV on average (23% of those formation energies) and up to 1.0. A state with fewer than two unpaired electrons had our DFT code's light search for lower electronic states, and its standard one lowered none of 180 such states. In 139 defects, VASP's r²SCAN levels on the same structures differed by 0.02 eV on average (0.8% of the first layer's HSE06 gap).", "notes": ["A cell of twice the area moves HSE06's energy of charge +1 by -0.17 eV and −1 by -0.17 eV, so the values aren't converged to better than that.", "In a cell of twice the area, charge +1 relaxed to other bonds, which is part of its change there.", "In charge −1 it lies 0.1 Å into the amorphous Al₂O₃ from interface 2, the lower cation-terminated (001) face of InAs under Al₂O₃.", "At a level outside the gap of InAs, one of the two charges would in time give its carrier to those bands. It stays at the defect here, since this thin cell's gap is wider or its own atoms hold it."], "conventions": "Edges, levels and orbitals count from each functional's own valence edge of InAs, where that layer comes nearest to the defect. A formation energy has the Fermi level there, and exchanges atoms with H₂ molecules. Atoms keep their numbers in the clean stack. The near atoms' places count from the defect's centre, with z across the layers. Each is at its periodic image nearest that, so a bond may cross the cell's edge. An IAO charge is an atom's charge in our DFT code's intrinsic atomic orbitals. A distortion includes any shift of whole layers against each other, which so small a cell can exaggerate.", "band_edges_eV": {"HSE06": {"InAs": {"valence": 0.0, "conduction": 0.25}, "amorphous Al₂O₃": {"valence": -1.82, "conduction": 3.61}}, "HISS": {"InAs": {"valence": 0.0, "conduction": 0.55}, "amorphous Al₂O₃": {"valence": -2.33, "conduction": 4.17}}, "TASK": {"InAs": {"valence": 0.0, "conduction": 0.57}, "amorphous Al₂O₃": {"valence": -1.36, "conduction": 4.76}}, "r²SCAN": {"InAs": {"valence": 0.0, "conduction": -0.02}, "amorphous Al₂O₃": {"valence": -1.25, "conduction": 3.13}}}, "lowest held charges as the Fermi level rises through the gap of InAs": {"HSE06": ["+1"], "HISS": ["+1"], "TASK": ["+1"], "r²SCAN": ["+1"]}, "charge_transition_levels": [{"charges": "+1/−1", "against InAs": {"over the conduction edge": ["HSE06", "HISS", "TASK", "r²SCAN"]}, "in_HSE06": {"both_charges_can_be_the_lowest": true, "mass_weighted_distortion_angstrom_root_u": 13.8, "note": "The two charges differ in their bonds, so the distortion and any relaxation energy include that rebonding, which may have a barrier.", "from the edges of amorphous Al₂O₃, eV": {"over_valence": 3.28, "under_conduction": 2.15}}}], "charge_states": [{"charge": "+1", "formation_energy_eV": {"HSE06": -1.39, "HISS": -1.54, "r²SCAN": -1.04}, "in_HSE06": {"net_spin_moment_mu_B": 0, "atoms": [{"atom": "H257", "bonds_angstrom": {"O104": 0.963}, "iao_charge": 0.35}, {"atom": "In6", "bonds_angstrom": {"O110": 2.129, "O109": 2.171, "As15": 2.591, "As14": 2.596}, "bond_angles_degrees": [73.7, 95.3, 100.6, 119.0, 119.6, 136.7], "iao_charge": 0.77, "iao_charge_in_the_clean_stack": 0.82}, {"atom": "O104", "bonds_angstrom": {"H257": 0.963, "Al248": 1.958, "In3": 2.194}, "bond_angles_degrees": [103.3, 107.2, 113.6], "iao_charge": -0.76, "iao_charge_in_the_clean_stack": -0.86}], "new_bonds_angstrom": {"In6–O109": 2.17, "O104–H257": 0.96, "O186–Al255": 2.19}, "broken_bonds_angstrom": {"In6–O104": 3.09}, "largest_move_of_a_host_atom_angstrom": {"within 5 Å": 0.81, "beyond": 0.34}, "included_correction_for_periodic_images_eV": 0.07, "near_atoms_angstrom": {"H257": [0.0, 0.0, 0.0], "O104": [0.52, 0.03, -0.81], "Al248": [-0.47, -0.99, -2.16], "O103": [-1.54, -1.75, -0.93], "In3": [2.42, -0.9, -0.23], "As15": [-2.17, 0.88, 1.15], "In6": [-0.84, 2.72, -0.1], "In24": [-0.55, -0.67, 2.71], "As16": [0.97, -2.35, 1.35], "O117": [-1.08, 0.5, -2.86], "O201": [1.16, -1.03, -2.96], "In7": [-3.34, -0.94, -0.35], "O110": [-0.06, 3.0, -2.07], "Al226": [0.17, 1.74, -3.21], "In8": [-0.69, -3.58, -0.23], "O197": [1.85, -3.3], "O202": [-0.83, -2.39, -3.39], "As14": [1.12, 3.93, 1.1], "O109": [-1.9, 4.41, -0.94]}}, "change of HSE06's formation energy in a cell of twice the area, eV": -0.17, "higher_forms_without_the_electronic_search": {"HSE06": [{"eV_higher": 0.06, "net_spin_moment_mu_B": 0, "new_bonds_angstrom": {"In6–O109": 2.39, "O104–H257": 0.96}, "broken_bonds_angstrom": {"O104–Al248": 3.09}}]}}, {"charge": "−1", "in_HSE06": {"net_spin_moment_mu_B": 0, "atoms": [{"atom": "H257", "bonds_angstrom": {"In2": 1.787}, "iao_charge": -0.19}], "new_bonds_angstrom": {"In2–H257": 1.79}, "largest_move_of_a_host_atom_angstrom": {"within 5 Å": 0.47, "beyond": 0.18}, "included_correction_for_periodic_images_eV": 0.07, "near_atoms_angstrom": {"O104": [0.52, 0.25, -0.82], "In6": [-0.35, 2.06, -0.19], "Al248": [-0.39, -0.88, -2.05], "In3": [2.3, -0.72, -0.21], "O103": [-1.5, -1.71, -0.88], "As15": [-2.21, 0.88, 1.18], "In24": [-0.62, -0.71, 2.61], "As16": [0.94, -2.36, 1.29], "O117": [-1.05, 0.52, -2.89], "O201": [1.23, -1.0, -2.9], "In7": [-3.33, -0.93, -0.36], "O110": [-0.04, 2.97, -2.09], "In8": [-0.74, -3.6, -0.27], "Al226": [0.2, 1.74, -3.28], "O202": [-0.75, -2.34, -3.31], "O197": [1.88, 1.5, -3.42], "In2": [5.37, 2.23, -0.63], "H257": [-6.02, 0.71, -1.1]}}, "change of HSE06's formation energy in a cell of twice the area, eV": -0.17, "higher_forms_without_the_electronic_search": {"r²SCAN": [{"eV_higher": 0.39, "net_spin_moment_mu_B": 0, "new_bonds_angstrom": {"In1–H257": 1.86, "In2–H257": 1.92, "O101–Al233": 2.15}, "broken_bonds_angstrom": {"In1–O101": 3.8}}, {"eV_higher": 0.42, "net_spin_moment_mu_B": 0, "new_bonds_angstrom": {"In3–H257": 1.79, "In4–O107": 2.34, "Al151–O227": 2.07, "Al161–H257": 1.88, "O186–Al255": 2.02}, "broken_bonds_angstrom": {"Al160–O221": 2.79, "O187–Al196": 3.39, "O225–Al253": 2.36}}, {"eV_higher": 0.47, "net_spin_moment_mu_B": 0, "new_bonds_angstrom": {"In3–H257": 1.78, "In4–O107": 2.22, "Al161–H257": 1.9, "O186–Al255": 2.1}, "broken_bonds_angstrom": {"In4–O102": 2.72, "Al160–O221": 2.55}}, {"eV_higher": 0.81, "net_spin_moment_mu_B": 0, "new_bonds_angstrom": {"In2–O158": 2.39, "As11–H257": 1.51, "O186–Al255": 2.24}, "broken_bonds_angstrom": {"In2–As11": 3.99}}]}}], "charges_tried_and_not_held": {"r²SCAN": {"0": "an electron lay in the stack's own empty states, wholly or in part"}}, "agreement_of_the_functionals": {"formation_energies_of_one_sign": "2 of 2"}, "run_times": ["r²SCAN relaxation in our DFT code (256 atoms): 126 s on 16 vCPUs (AMD EPYC).", "search of the defect's forms with the learned potential PET-MAD, 2 runs (257 atoms): 332 to 465 s each on 16 vCPUs (AMD EPYC).", "r²SCAN single point with a search for lower states in our DFT code (256 atoms): 169 s on 32 vCPUs (Intel Xeon).", "r²SCAN rough single points on the proposed forms in our DFT code, 6 runs (257 atoms): 204 to 283 s each on 16 vCPUs (AMD EPYC 9755).", "r²SCAN relaxation in our DFT code, 23 runs (256 to 257 atoms): 14 to 29 s each on one H100.", "relaxations with a learned potential, and not DFT, 4 runs (257 atoms): 9 to 28 s each on one shared H100.", "r²SCAN single point with a search for lower states in our DFT code, 3 runs (257 atoms): 14 to 15 s each on one H100.", "HSE06 relaxation in our DFT code, 6 runs (256 to 513 atoms): 20 to 82 s each on one H100.", "HSE06 single point with a search for lower states in our DFT code (256 atoms): 52 s on one H200.", "HSE06 single point with a search for lower states in our DFT code, 2 runs (257 atoms): 50 s each on one H100.", "HISS single point with a search for lower states in our DFT code, 2 runs (257 atoms): 64 to 68 s each on one H100.", "HISS single point with a search for lower states in our DFT code (256 atoms): 79 s on one H200.", "TASK single point with a search for lower states in our DFT code, 2 runs (256 to 257 atoms): 122 to 237 s each on 32 vCPUs (AMD EPYC, AMD EPYC 9755).", "TASK single point with a search for lower states in our DFT code (257 atoms): 15 s on one H100.", "HSE06 relaxation in our DFT code (512 atoms): 60 s on one H200."]}